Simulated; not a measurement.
{"conductor": "CoSi2 (fluorite)", "boundary": "Σ13 (510)[001] symmetric tilt boundary", "disorientation_deg": 22.6, "series": ["The resistance of grain boundaries in CoSi2 (fluorite): symmetric tilt about [001]", "The resistance of the Σ13 (510)[001] symmetric tilt boundary in cubic conductors"], "method": "Landauer transmission at zero bias between two semi-infinite perfect crystals, from plane-wave PAW DFT in our DFT code, in r²SCAN, PBEsol and LDA, all on one structure. The junction's potential comes from a slab of 315 atoms, with about 15 Å or more of each crystal, k-points that span 57 Å or more, Fermi–Dirac occupations at 300 K and no search for lower electronic states. Each crystal's potential comes from a bulk run of its own. The plane waves fade out smoothly around 510 eV in r²SCAN, 390 eV in PBEsol and 510 eV in LDA. The conductance per area, G, is averaged over the electrons' energies at 300 K, with the atoms at rest, and is summed over 275 inequivalent k-points in r²SCAN, which the program refined. With G₁ and G₂ the perfect crystals' ballistic conductances, the specific resistance is 1/G − (1/G₁ + 1/G₂)/2, a formula that takes the arriving electrons' directions to be randomised. G is both spins' sum, as if they mixed freely in the crystals. 1 fΩ m² is 10⁻¹⁵ Ω m². In r²SCAN, PBEsol and LDA we left out the program's second self-consistent run, at 300 K and on refined k-points.", "structure_found_by": "The clean boundary is flat, ordered and at 0 K. 4,660 trials on interatomic potentials, ranked by the learned potential PET-MAD, proposed its forms, at the crystal's own composition. r²SCAN relaxed the best in a periodic bicrystal, whose boundaries are about 12 Å apart, and this is the lowest that ended soundly, or the simplest that ties with it. It was then set between two perfect crystals at r²SCAN's lattice, which were held at the offset of that bicrystal's grains, and r²SCAN relaxed the 25 Å between them again, in a slab with about 7 Å or more of each.", "tests": "On 15 ordered grain boundaries in 11 conductors, 25 Å of each crystal in the slab changed the resistance by at most 0.5%. Relaxing a region about 10 Å thicker around each of those boundaries changed its resistance by at most 2%. As a second code, SIESTA with TBtrans repeated 200 of our smaller ordered boundaries in PBEsol, on the same structures and by the same formula. Of those, 95 had a guest, and 183 were drawn at random. It gave no result on 2 more. Our DFT code's whole resistance differed from SIESTA's by a median 1.3%, and by at most 20%.", "lab_check": "We found no usable measurement of the resistance of a boundary or fault in such a compound. On elemental metals' clean boundaries this method missed its lab check, as in earlier studies, since real polycrystals resisted up to several times as much.", "doubts": ["Some of these results are doubtful; see the notes after them."], "results": {"r²SCAN": {"specific_resistance_fOhm_m2": 1.53, "conductance_per_fOhm_m2": 0.3579, "perfect_crystal's_ballistic_conductance_per_fOhm_m2": 0.794, "percent_of_channels_reflected": 54.9, "specific_resistance_by_spin_fOhm_m2": {"up": 3.2, "down": 2.93}, "program's_estimate_of_the_k_sum's_error_in_the_conductance_percent": 0.5}, "PBEsol": {"specific_resistance_fOhm_m2": 1.47, "conductance_per_fOhm_m2": 0.3692, "perfect_crystal's_ballistic_conductance_per_fOhm_m2": 0.807, "percent_of_channels_reflected": 54.2, "specific_resistance_by_spin_fOhm_m2": {"up": 2.94, "down": 2.94}, "program's_estimate_of_the_k_sum's_error_in_the_conductance_percent": 0.6}, "LDA": {"specific_resistance_fOhm_m2": 1.45, "conductance_per_fOhm_m2": 0.373, "perfect_crystal's_ballistic_conductance_per_fOhm_m2": 0.811, "percent_of_channels_reflected": 54.0, "specific_resistance_by_spin_fOhm_m2": {"up": 2.89, "down": 2.89}, "program's_estimate_of_the_k_sum's_error_in_the_conductance_percent": 0.6}}, "range_across_methods_as_percent_of_their_mean": 5.9, "resistivity_that_one_such_boundary_across_a_line_every_10_nm_would_add_uOhm_cm": {"r²SCAN": 15.3, "PBEsol": 14.7, "LDA": 14.5}, "copper_calculated_likewise": {"boundary": "Σ5 (210)[001] symmetric tilt boundary", "specific_resistance_fOhm_m2": {"r²SCAN": 0.142, "PBEsol": 0.14, "LAK": 0.146}, "this_boundary's_over_that": {"r²SCAN": 11, "PBEsol": 10}}, "the_boundary": {"about": "In r²SCAN, for the clean boundary in the periodic bicrystal. A bond joins unlike atoms within 2.88 Å. An atom is disturbed if its neighbours lie, as a root mean square, over a tenth of the shortest bond from their places in either grain. The grains are distorted even in their middles, so the bicrystal's two boundaries interact. ", "lattice_constants_A": [5.316, 5.316, 5.316], "energy_J_m2": 1.25, "excess_volume_A3_per_A2": 0.19, "repeat's_area_A2": 72.0, "the_boundary's_plane_is": "no mirror or glide plane", "disturbed_atoms_per_nm2": 45.8, "net_bonds_missing_per_nm2": 0.0, "shortest_distances_A": {"bicrystal": {"Co–Co": 2.51, "Co–Si": 2.2, "Si–Si": 2.35}, "bulk": {"Co–Co": 3.76, "Co–Si": 2.3, "Si–Si": 2.66}}}, "its_electrons": {"method": "r²SCAN", "percent_reflected_at_0.15_eV_below_the_Fermi_level_at_it_and_0.15_eV_above": [56, 55, 53], "least_and_most_Bader_charge_e": {"between_the_crystals": {"Si": [0.28, 0.59], "Co": [-1.24, -0.54]}, "in_the_lower_crystal": {"Si": 0.58, "Co": -1.16}}, "least_and_most_moment_muB": {"Si": [0.0, 0.0], "Co": [-0.02, 0.42]}}, "structure": {"repeat_in_the_plane_A": [[5.3155, 0.0, 0.0], [0.0, 13.552, 0.0]], "lower_crystal": {"fills_the_heights_below_A": -0.089, "vectors_A": [[-5.3155, 0.0, 0.0], [0.0, -13.552, 0.0], [2.6578, -2.6062, 0.5212]], "atoms_A": [["Co", 0.0, 12.153, 5.905], ["Si", 1.329, 11.11, 7.469], ["Si", 3.987, 9.026, 10.596]]}, "atoms_between_A": [["Si", 3.985, 6.943, 0.177], ["Si", 1.33, 6.943, 0.177], ["Co", 2.658, 0.164, 0.172], ["Si", 1.325, 4.338, 0.694], ["Si", 3.991, 4.338, 0.694], ["Co", 0.0, 11.109, 0.697], ["Si", 3.983, 1.732, 1.211], ["Si", 1.332, 1.732, 1.211], ["Co", 2.658, 8.505, 1.218], ["Si", 1.328, 12.672, 1.734], ["Si", 3.987, 12.672, 1.734], ["Co", 0.0, 5.902, 1.741], ["Si", 3.985, 10.065, 2.258], ["Si", 1.33, 10.065, 2.258], ["Co", 2.658, 3.303, 2.254], ["Si", 1.332, 7.462, 2.783], ["Si", 3.984, 7.462, 2.783], ["Co", 0.0, 0.693, 2.771], ["Si", 3.985, 4.864, 3.303], ["Si", 1.33, 4.864, 3.303], ["Co", 2.658, 11.626, 3.31], ["Si", 1.319, 2.27, 3.811], ["Si", 3.997, 2.27, 3.811], ["Co", 0.0, 9.021, 3.827], ["Si", 3.981, 13.209, 4.328], ["Si", 1.335, 13.209, 4.328], ["Co", 2.658, 6.422, 4.358], ["Si", 1.34, 10.569, 4.875], ["Si", 3.975, 10.569, 4.875], ["Co", 0.0, 3.834, 4.87], ["Si", 4.008, 7.966, 5.394], ["Si", 1.308, 7.966, 5.394], ["Co", 2.658, 1.244, 5.36], ["Si", 1.33, 5.385, 5.928], ["Si", 3.985, 5.385, 5.928], ["Co", 0.0, 12.161, 5.887], ["Si", 3.965, 2.815, 6.431], ["Si", 1.351, 2.815, 6.431], ["Co", 2.658, 9.494, 6.475], ["Si", 1.304, 0.217, 6.893], ["Si", 4.011, 0.217, 6.893], ["Co", 0.0, 6.922, 7.017], ["Si", 1.306, 11.087, 7.424], ["Si", 4.009, 11.087, 7.424], ["Co", 2.658, 4.384, 7.528], ["Co", 0.0, 1.823, 8.001], ["Si", 1.358, 8.44, 8.011], ["Si", 3.958, 8.44, 8.011], ["Co", 2.658, 12.679, 8.406], ["Si", 3.988, 5.912, 8.591], ["Si", 1.327, 5.912, 8.591], ["Co", 0.0, 9.983, 9.053], ["Si", 4.031, 3.406, 9.105], ["Si", 1.284, 3.406, 9.105], ["Si", 3.997, 0.673, 9.43], ["Si", 1.319, 0.673, 9.43], ["Si", 1.398, 11.635, 9.927], ["Si", 3.917, 11.635, 9.927], ["Co", 2.658, 7.254, 9.995], ["Co", 0.0, 5.128, 10.364], ["Si", 1.417, 9.02, 10.498], ["Si", 3.898, 9.02, 10.498], ["Co", 2.658, 2.271, 10.537], ["Co", 0.0, 13.029, 11.022], ["Co", 0.0, 10.581, 11.55], ["Co", 2.658, 10.657, 11.718], ["Si", 3.99, 3.796, 11.754], ["Si", 1.326, 3.796, 11.754], ["Si", 1.33, 1.082, 11.855], ["Si", 3.986, 1.082, 11.855], ["Si", 4.017, 6.473, 11.9], ["Si", 1.298, 6.473, 11.9], ["Si", 4.08, 9.277, 12.965], ["Si", 1.235, 9.277, 12.965], ["Si", 4.079, 12.15, 12.963], ["Si", 1.236, 12.15, 12.963], ["Co", 0.0, 2.452, 13.065], ["Co", 2.658, 5.076, 13.203], ["Co", 0.0, 7.568, 13.659], ["Si", 4.025, 0.95, 14.202], ["Si", 1.29, 0.95, 14.202], ["Co", 2.658, 10.47, 14.248], ["Si", 3.942, 3.567, 14.487], ["Si", 1.373, 3.567, 14.487], ["Si", 3.986, 6.1, 14.848], ["Si", 1.329, 6.1, 14.848], ["Co", 0.0, 12.774, 14.883], ["Si", 1.324, 8.718, 15.396], ["Si", 3.991, 8.718, 15.396], ["Co", 2.658, 1.939, 15.595], ["Si", 1.338, 11.283, 16.008], ["Si", 3.977, 11.283, 16.008], ["Co", 0.0, 4.592, 16.0], ["Co", 2.658, 7.183, 16.393], ["Si", 4.006, 0.323, 16.609], ["Si", 1.309, 0.323, 16.609], ["Co", 0.0, 9.7, 16.977], ["Si", 4.01, 3.017, 17.093], ["Si", 1.305, 3.017, 17.093], ["Co", 2.658, 12.316, 17.572], ["Si", 1.35, 5.623, 17.534], ["Si", 3.965, 5.623, 17.534], ["Si", 1.34, 8.169, 18.049], ["Si", 3.975, 8.169, 18.049], ["Co", 0.0, 1.407, 18.118], ["Si", 1.31, 10.751, 18.585], ["Si", 4.005, 10.751, 18.585], ["Co", 2.658, 4.063, 18.62], ["Si", 3.982, 13.383, 19.153], ["Si", 1.334, 13.383, 19.153], ["Co", 0.0, 6.628, 19.113], ["Si", 1.34, 2.465, 19.661], ["Si", 3.976, 2.465, 19.661], ["Co", 2.658, 9.203, 19.625], ["Si", 3.997, 5.071, 20.179], ["Si", 1.318, 5.071, 20.179], ["Co", 0.0, 11.808, 20.162], ["Si", 1.327, 7.657, 20.687], ["Si", 3.989, 7.657, 20.687], ["Co", 2.658, 0.887, 20.704], ["Si", 3.982, 10.249, 21.202], ["Si", 1.334, 10.249, 21.202], ["Co", 0.0, 3.498, 21.222], ["Si", 1.325, 12.864, 21.733], ["Si", 3.99, 12.864, 21.733], ["Co", 2.658, 6.1, 21.74], ["Si", 3.991, 1.926, 22.264], ["Si", 1.324, 1.926, 22.264], ["Co", 0.0, 8.697, 22.253], ["Si", 1.333, 4.532, 22.785], ["Si", 3.983, 4.532, 22.785], ["Co", 2.658, 11.3, 22.763], ["Si", 3.989, 7.136, 23.301], ["Si", 1.327, 7.136, 23.301], ["Co", 0.0, 0.355, 23.295], ["Si", 1.33, 9.739, 23.815], ["Si", 3.985, 9.739, 23.815], ["Co", 2.658, 2.964, 23.823], ["Si", 3.985, 12.344, 24.335], ["Si", 1.33, 12.344, 24.335], ["Co", 0.0, 5.572, 24.346]], "upper_crystal": {"fills_the_heights_above_A": 24.603, "vectors_A": [[5.3155, 0.0, 0.0], [0.0, 13.552, 0.0], [-2.6578, 2.6062, 0.5212]], "atoms_A": [["Co", 0.0, 1.399, 18.087], ["Si", -1.329, 2.442, 19.651], ["Si", -3.987, 4.526, 22.778]]}}, "notes_on_the_results": {"doubts": ["In PBEsol and LDA: the program warned of lost moment."]}, "run_times": ["r²SCAN relaxation between two leads, in our DFT code (219 atoms): 1,253 s on 32 vCPUs (AMD EPYC).", "r²SCAN transmission in our DFT code (315 atoms): 585 s on one H100.", "PBEsol transmission in our DFT code (315 atoms): 438 s on one H100.", "LDA transmission in our DFT code (315 atoms): 498 s on one H100."]}